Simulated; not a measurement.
{"formula": "YMnO4", "space_group": "I4_1/amd", "property": "magnetocrystalline anisotropy and orbital moments", "method": {"name": "r²SCAN with spin–orbit coupling, in the projected form, by second variation", "program": "dft", "known_error": "Our tests hardly cover such a crystal, and so don't give its error. r²SCAN has no unique form for spins that can tilt. On 60 random magnets with small cells, in the DFT code but with older PAW data and coarser k-meshes, the spin–orbit part in its multicollinear form, which we trust less, differed from the projected form's by a median of 21%, and had the other sign for 6. In the projected form, second variation came within 10% of self-consistent runs for 56 of the 58 of those that had both."}, "notes": ["The anisotropy is for 0 K, and includes the dipolar energy. We haven't tested the orbital moments against measurements.", "The remaining notes are on the crystal's structure and ground state.", "In our tests on oxides, the gap in r²SCAN with a U missed measured ones by 0.5 eV on average, and was about as often too wide as too narrow.", "r²SCAN+U can choose the wrong magnetic order, or give one to a crystal that really has none."], "caution": "Some of these results are doubtful; see the notes after them.", "structure": {"origin_choice": 2, "cell": {"a": 7.105, "c": 6.214}, "sites": [["Y", "4a", 0, 0.75, 0.125], ["Mn", "4b", 0, 0.25, 0.375], ["O", "16h", 0, 0.069, 0.1993]], "relaxed_in": "r²SCAN+U (U = 1.7 eV on Mn)", "starting_structure": "a calculated one from the Alexandria database"}, "values": {"anisotropy_constant_MJ_per_m3": 0.098, "anisotropy_energy_meV_per_magnetic_atom": 0.048, "easy_axis": "c", "direction_is_clear_of_the_known_error": false, "orbital_moments_μB": {"spins along c": {"Mn": -0.027}, "spins along a": {"Mn": -0.02}}}, "ground_state": {"method": "r²SCAN+U", "program": "dft", "energy_above_hull_meV_per_atom": 133, "magnetic_order": "antiferromagnetic"}, "notes_on_the_results": {"notes": ["In the calculated order, spins are opposed in all of the Mn–Mn pairs at 3.88 Å. The real crystal's pattern can be another.", "These values may be far off, even in sign, since it is an insulator whose Mn has 2 of one spin's d orbitals, and none of the other's, over 80% full.", "Spin–orbit coupling is added to the collinear state by second variation. In r²SCAN the spin moments within atomic spheres are Mn ±1.43, O ±0.05 μB. This calculation leaves out the U, so its moments and gap differ from the ground state's. Without spin–orbit coupling, and on a rough k-mesh, the gap is about 1.5 eV.", "The easy axis comes out as c. Spins at right angles to it, along a, cost 0.048 meV per magnetic atom more, so K = 0.098 MJ/m³, to within about 0.001 from the k-points and their smearing. K is less than semilocal functionals usually miss by in an insulator, so which direction is easier isn't settled.", "In meV per magnetic atom, the energy along a less that along c is made of +0.042 from spin–orbit coupling in second variation and +0.006 from the dipolar fields between the atoms (without a sample's shape). Half the change in each element's spin–orbit energy is Y +0.004, Mn +0.036, O +0.002. That splits what two elements cause together equally between them, and would add up to the first part if second order were exact.", "Orbital moments are means over a site's atoms, projected on orthogonalised (Löwdin) atomic orbitals, in second variation, and positive where parallel to the atom's spin.", "The dipolar part is summed over the spin density of the run without spin–orbit coupling. It leaves out each atom's field on itself, taking an atom to be all the points that lie nearest to it. With touching spheres as the atoms, it would be +0.000 meV per magnetic atom, in place of +0.006.", "In its projected form, r²SCAN sees the spin density only along the direction that is being tested, so a tilt of the spins away from that direction has no exchange field.", "The finest k-mesh has 512 points, with a smearing of 0.05 eV. The directions are compared by their free energies at that smearing. The PAW data and the cutoff, of 594 eV, are the defaults of the DFT code.", "The remaining notes are on the crystal's structure and ground state.", "In rougher runs, whose k-points may differ, another magnetic order lies only 1.4 meV per Mn above the one that is given, and has a gap in r²SCAN+U that is about 0.4 eV narrower."]}, "run_times": {"this_property": ["r²SCAN single point (12 atoms, 4×4×4 k-mesh, spin-polarised): 30 s on 4 vCPUs (Intel Xeon).", "NumPy and SciPy, dipolar sum over the spin density: 16 s on 4 vCPUs (Intel Xeon).", "r²SCAN single point with force-theorem magnetic anisotropy, continued from the converged state (12 atoms, 4×4×4 k-mesh, 8×8×8 k-mesh for the non-self-consistent bands, spin-polarised): 3.4 min on 4 vCPUs (Intel Xeon).", "Together these used 17 vCPU-minutes."]}}